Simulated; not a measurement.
{"formula": "C2H6N6O2", "space_group": "Cc", "property": "refractive index and optical absorption", "method": {"name": "r²SCAN+rVV10 by independent particles, moved to HSE06's gap, without excitons, local fields, phonons or spin–orbit coupling", "program": "dft", "known_error": "In our tests on three crystals of molecules or rare-gas atoms the refractive index was 6 to 9% too high, partly because their relaxed cells are denser than the measured ones."}, "notes": ["Local fields, which are strong in a molecule or a molecular ion, would lower the index most along its bonds, and can halve the birefringence, though they hardly changed a carbonate's.", "The onsets rest on HSE06's gap, which is too narrow in such crystals, and leave out excitons, which lower a real edge and so take back much of that error, or reverse it. In our two tests, that gap lay 0.3 and 0.4 eV above the measured edge of absorption.", "Coordinates of k are in the reciprocal axes of the conventional cell.", "The remaining notes are on the crystal's structure and ground state.", "In a crystal of molecules, the gap in r²SCAN+rVV10 was typically 35 to 45% narrower than by G₀W₀ in our tests."], "caution": "Some of these results are doubtful; see the notes after them.", "structure": {"cell": {"a": 3.649, "b": 16.912, "c": 8.975, "beta": 93}, "sites": [["C", "4a", 0, 0.0262, 0], ["C", "4a", 0.2194, 0.4045, 0.3334], ["H", "4a", 0.121, 0.0235, 0.5605], ["H", "4a", 0.139, 0.4253, 0.819], ["H", "4a", 0.1892, 0.3267, 0.7813], ["H", "4a", 0.2875, 0.299, 0.4658], ["H", "4a", 0.3112, 0.125, 0.2186], ["H", "4a", 0.3875, 0.1454, 0.4036], ["O", "4a", 0.0032, 0.2595, 0.2709], ["O", "4a", 0.2279, 0.1996, 0.5629], ["N", "4a", 0.0157, 0.0986, 0.0549], ["N", "4a", 0.0074, 0.3706, 0.8065], ["N", "4a", 0.0218, 0.388, 0.2035], ["N", "4a", 0.3236, 0.4791, 0.3647], ["N", "4a", 0.3392, 0.3574, 0.4475], ["N", "4a", 0.4209, 0.1851, 0.6815]], "relaxed_in": "r²SCAN+rVV10", "starting_structure": "a measured one from the Crystallography Open Database"}, "values": {"refractive_index_at_long_wavelengths": 1.78, "electronic_permittivity": 3.18, "refractive_index_at_589_nm": 1.84, "refractive_index_at_589_nm_by_polarisation": {"at 31° from a": 1.48, "along b": 1.94, "at 34° from c": 2.05}, "birefringence_at_long_wavelengths": 0.493, "birefringence_at_589_nm": 0.569, "abbe_number": 17, "onset_of_direct_absorption_at_1_per_μm_eV": 4.13, "onset_above_band_gap_eV": 0.04, "onset_of_direct_absorption_at_10_per_μm_eV": 4.18, "direct_absorption_at_589_nm_per_μm": 0, "efficiency_of_an_ideal_solar_cell_0.5_μm_thick_by_direct_absorption_percent": 0.0}, "ground_state": {"method": "r²SCAN+rVV10", "program": "dft", "energy_above_hull_meV_per_atom": 320, "magnetic_order": "none"}, "notes_on_the_results": {"notes": ["Every transition is moved up by 0.89 eV, which makes the least direct gap 4.13 eV, as in HSE06. The band gap in HSE06 is 4.09 eV, and without phonons nothing is absorbed between the two.", "The transition across r²SCAN+rVV10's least direct gap, at the zone-boundary point k = (0.5, 0.5, −0.5), is weak: its Kane energy 2|p|²/m is 0.46 eV, as a mean over polarisations. The first transition at that point whose mean Kane energy is 1 eV or more lies 0.09 eV higher. But absorption is strong just above that gap, so the transition across the least direct gap doesn't describe the edge.", "Some polarisation reaches 1 per μm at 4.13 eV, but from 5.31 to 5.61 eV none does, and only at 5.65 eV do they all. The first polarisation lies along b and the last along b, 0° apart. In between, the strongest absorption falls back to 0.00 per μm, at 5.46 eV.", "Up to 11 eV, the mean ε₂, smoothed by 0.1 eV, has 7 peaks, of which the lowest in energy and the most prominent are 5.9 at 4.4 eV, 3.5 at 6.2 eV, 1.8 at 8.0 eV and 2.1 at 10.2 eV.", "A weaker band lies below the main absorption, and the onset at 1 per μm may be either's.", "The remaining notes are on the crystal's structure and ground state.", "Its volume ends 6% smaller than in the measured structure from which it began. The calculation leaves out thermal and zero-point expansion."]}, "run_times": {"this_property": ["HSE06 single point with band energies (32 atoms, 20 k-points, bands at 5 k-points): 22 s on 16 vCPUs (AMD EPYC).", "r²SCAN+rVV10 single point with independent-particle optics (32 atoms, 81 k-points, 128 bands, k·p interpolation between the k-points): 31 s on 16 vCPUs (AMD EPYC).", "r²SCAN+rVV10 single point with independent-particle optics (32 atoms, 81 k-points, 1 k-point for the optics, 44 empty bands): 26 s on 16 vCPUs (AMD EPYC).", "Together these used 21 vCPU-minutes."]}}